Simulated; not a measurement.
{"formula": "Cs2TlVF6", "space_group": "R-3m", "property": "infrared spectrum", "method": {"name": "r²SCAN+U (U = 1 eV on V), from the harmonic vibrations at Γ and the Born charges, with those charges from Berry phases, and with the electronic permittivity in HSE06", "program": "dft", "known_error": "In our tests of r²SCAN on 200 measured infrared and Raman lines of 41 crystals, half of the frequencies were within 1.6% and nine in ten within 7%, soft ones worst, but no intensity was compared with a measurement; none of those tests was on a magnet."}, "notes": ["In our tests HSE06's electronic permittivity was 5% below the measured one in MnO, and 7 to 25% below PBEsol+U's in four oxides.", "By symmetry, the optical modes are 3A1g + 4Eg, seen in Raman spectra alone; 4A2u + 5Eu, seen in infrared spectra alone; and A1u + A2g, seen in neither.", "Only a few kinds of bond are examined in naming a mode's motion, so it may also stretch others.", "The lines are at their harmonic, transverse frequencies. Stability away from Γ wasn't calculated. Intensities are areas, averaged over directions and for a mole of the formula as it's written. A relative one has the largest as 100, and is null where symmetry forbids the line. Brackets give the direction of the field that is absorbed. Only the main shares of the kinetic energy are given.", "The values leave out spin–orbit coupling.", "The remaining notes are on the crystal's structure and ground state.", "In our tests on five chlorides and bromides, the gap in r²SCAN with a U was up to 1.5 eV too narrow. We have tested no fluoride, whose gap may be several eV too narrow.", "r²SCAN+U can choose the wrong magnetic order, or give one to a crystal that really has none.", "With a U, an order of the d orbitals can distort a crystal far more than it really does."], "caution": "Some of these results are doubtful; see the notes after them.", "structure": {"cell": {"a": 6.513, "c": 16.058}, "sites": [["Cs", "6c", 0, 0, 0.249], ["Tl", "3a", 0, 0, 0], ["V", "3b", 0, 0, 0.5], ["F", "18h", 0.141, 0.859, 0.5702]], "relaxed_in": "r²SCAN+U (U = 1 eV on V)", "starting_structure": "a measured one from the Crystallography Open Database"}, "values": {"infrared_active_lines": 9, "strongest_line_cm-1": 463, "its_intensity_km_per_mol": 1663, "total_intensity_km_per_mol": 3095, "highest_polar_longitudinal_frequency_cm-1": 551, "lines": [{"frequency_cm-1": 27, "symmetry": "Eg", "relative_intensity": null, "raman_active": true, "kinetic_energy": "F 100%", "motion": "turns VF₆ groups"}, {"frequency_cm-1": 35, "symmetry": "A2g", "relative_intensity": null, "raman_active": false, "kinetic_energy": "F 100%", "motion": "turns VF₆ groups"}, {"frequency_cm-1": 57, "symmetry": "A1g", "relative_intensity": null, "raman_active": true, "kinetic_energy": "Cs 100%"}, {"frequency_cm-1": 58, "symmetry": "Eg", "relative_intensity": null, "raman_active": true, "kinetic_energy": "Cs 100%"}, {"frequency_cm-1": 61, "symmetry": "A2u (∥ c)", "relative_intensity": 1, "raman_active": false, "kinetic_energy": "Cs 56%, Tl 37%"}, {"frequency_cm-1": 61, "symmetry": "Eu (⊥ c)", "relative_intensity": 2, "raman_active": false, "kinetic_energy": "Cs 54%, Tl 41%"}, {"frequency_cm-1": 83, "symmetry": "A2u (∥ c)", "relative_intensity": 11, "raman_active": false, "kinetic_energy": "F 55%, Tl 30%", "motion": "shifts VF₆ groups"}, {"frequency_cm-1": 86, "symmetry": "Eu (⊥ c)", "relative_intensity": 22, "raman_active": false, "kinetic_energy": "F 56%, Tl 26%", "motion": "shifts VF₆ groups"}, {"frequency_cm-1": 141, "symmetry": "Eu (⊥ c)", "relative_intensity": 0, "raman_active": false, "kinetic_energy": "F 99%", "motion": "bends VF₆ groups"}, {"frequency_cm-1": 176, "symmetry": "A1u", "relative_intensity": null, "raman_active": false, "kinetic_energy": "F 100%", "motion": "bends VF₆ groups"}, {"frequency_cm-1": 217, "symmetry": "Eg", "relative_intensity": null, "raman_active": true, "kinetic_energy": "F 100%", "motion": "bends VF₆ groups"}, {"frequency_cm-1": 217, "symmetry": "A1g", "relative_intensity": null, "raman_active": true, "kinetic_energy": "F 100%", "motion": "bends VF₆ groups"}, {"frequency_cm-1": 251, "symmetry": "A2u (∥ c)", "relative_intensity": 0, "raman_active": false, "kinetic_energy": "F 72%, V 27%", "motion": "bends VF₆ groups"}, {"frequency_cm-1": 259, "symmetry": "Eu (⊥ c)", "relative_intensity": 0, "raman_active": false, "kinetic_energy": "F 78%, V 21%", "motion": "bends VF₆ groups"}, {"frequency_cm-1": 315, "symmetry": "Eg", "relative_intensity": null, "raman_active": true, "kinetic_energy": "F 100%", "motion": "stretches V–F antisymmetrically"}, {"frequency_cm-1": 451, "symmetry": "A2u (∥ c)", "relative_intensity": 50, "raman_active": false, "kinetic_energy": "V 50%, F 50%", "motion": "stretches V–F antisymmetrically"}, {"frequency_cm-1": 463, "symmetry": "Eu (⊥ c)", "relative_intensity": 100, "raman_active": false, "kinetic_energy": "V 54%, F 46%", "motion": "stretches V–F antisymmetrically"}, {"frequency_cm-1": 523, "symmetry": "A1g", "relative_intensity": null, "raman_active": true, "kinetic_energy": "F 100%", "motion": "stretches V–F symmetrically"}]}, "ground_state": {"method": "r²SCAN+U", "program": "dft", "energy_above_hull_meV_per_atom": 0, "magnetic_order": "ferromagnetic", "kind_of_order_is_decided_in_this_method": false}, "notes_on_the_results": {"notes": ["The Born charges, as means over directions and each element's atoms, are 1.35 for Cs, 1.82 for Tl, 3.63 for V and −1.36 for F. A line's dipole needn't follow from the mean Born charges, since their principal values run from −2.41 to −0.81 for F. A flat surface's strongest phonon polariton, at which the permittivity is −1, lies at 524 cm⁻¹.", "The lowest vibration at Γ, at 27 cm⁻¹, is too near zero to tell whether the crystal would distort.", "The remaining notes are on the crystal's structure and ground state.", "The crystal's structure is within 0.1 Å of space group Fm-3m.", "The crystal's relaxation began in space group Fm-3m with 10 atoms in the primitive cell, and didn't keep that symmetry.", "The magnetic order is undecided, since the lowest states are too close to rank with confidence."]}, "run_times": {"this_property": ["r²SCAN+U finite-difference Γ-point phonons with their ground state (10 atoms, 4×4×4 k-mesh, spin-polarised): 2.3 min on 16 vCPUs (AMD EPYC).", "r²SCAN+U single point with Berry-phase polarisation, 7 runs (10 atoms, 5×5×5 k-mesh, spin-polarised): 13 to 52 s each on 4 vCPUs (AMD EPYC), summing to 4.7 min.", "r²SCAN+U single point with Berry-phase polarisation, 2 runs (10 atoms, 5×5×5 k-mesh, spin-polarised): 25 to 26 s each on 16 vCPUs (AMD EPYC).", "HSE06 single point (10 atoms, 3×3×3 k-mesh, spin-polarised): 32 s on 16 vCPUs (AMD EPYC).", "HSE06 DFPT permittivity and Born charges with their ground state (10 atoms, 3×3×3 k-mesh, further k-points of its own for the field's response, spin-polarised): 2.2 min on 32 vCPUs (AMD EPYC).", "Together these used 2.5 vCPU-hours."]}}